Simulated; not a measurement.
{"formula": "VMn2Fe5", "space_group": "I4/mmm", "property": "Bader charges", "method": {"name": "r²SCAN, with Bader's analysis of the density", "program": "our DFT code", "known_error": "In our tests on over 100 crystals, our DFT code's and VASP's mean charges of an element differed by 0.01 e in the median, and by about 0.3 e at most, in perchlorates, where our DFT code's match a calculation with all the electrons."}, "notes": ["Sites are numbered by element in the order of the structure's list, and are given only where an element's atoms differ by 0.05 e or more.", "A Bader charge is not an oxidation state: in a salt it's usually smaller, and in an alloy it also counts how the atoms share the space.", "Our own script averages the atoms' charges, and gives any maximum of the density on a bond between two like atoms of a non-metal or metalloid to those atoms.", "Electrons between the atoms, as in an electride, count as an atom's unless the density has a maximum there.", "The remaining notes are on the crystal's structure and ground state.", "r²SCAN puts the magnetic metals Cr, Fe and Co too low in energy beside many of their compounds, so one that has been made can seem unstable, most of all where that element is among its competing phases.", "r²SCAN can give a metal moments that are too large, or that the real one lacks, and can choose the wrong order."], "values": {"mean_charges_e": {"V": 0.84, "Mn": 0.21, "Fe": -0.25}, "charges_of_unlike_sites_e": {"Fe1": -0.17, "Fe2": -0.27}, "mean_basin_volumes_Å3": {"V": 10.2, "Mn": 12.3, "Fe": 12.8}}, "structure": {"cell": {"a": 4.062, "c": 11.98}, "sites": [["V", "2a", 0, 0, 0], ["Mn", "4e", 0, 0, 0.2516], ["Fe", "2b", 0, 0, 0.5], ["Fe", "8g", 0, 0.5, 0.1185]], "relaxed_in": "r²SCAN", "starting_structure": "a calculated one from the Alexandria database"}, "ground_state": {"method": "r²SCAN", "program": "our DFT code", "energy_above_hull_meV_per_atom": 125, "magnetic_order": "ferrimagnetic"}, "run_times": {"this_property": ["Our DFT code, r²SCAN single point with Bader charges (8 atoms, 864 k-points, spin-polarised): 98 s on 4 vCPUs (AMD EPYC)."]}}